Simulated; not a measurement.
{"formula": "KAg2F4", "space_group": "C2/c", "property": "refractive index and optical absorption", "method": {"name": "r²SCAN by independent particles, moved to HSE06's gap, without excitons, local fields, phonons or spin–orbit coupling", "program": "dft", "known_error": "We have no test on magnets, and in our tests on 54 other crystals with direct gaps over 1.2 eV, it missed the refractive index measured below the gap by 3% on average."}, "notes": ["The onsets share the error of HSE06's gap. We have no test on such magnets, and in our tests on 44 magnetic insulators of 3d metals HSE06 missed the measured gap by 0.7 eV on average.", "The remaining notes are on the crystal's structure and ground state.", "r²SCAN can choose the wrong magnetic order, or give one to a crystal that really has none."], "caution": "Some of these results are doubtful; see the notes after them.", "structure": {"cell": {"a": 8.832, "b": 11.459, "c": 6.061, "beta": 132.05}, "sites": [["K", "4e", 0, 0.3794, 0.25], ["Ag", "4a", 0, 0, 0], ["Ag", "4c", 0.25, 0.25, 0], ["F", "8f", 0.1315, 0.1837, 0.5911], ["F", "8f", 0.2038, 0.4203, 0.8367]], "relaxed_in": "r²SCAN", "starting_structure": "a calculated one from the Alexandria database"}, "values": {"refractive_index_at_long_wavelengths": 1.93, "electronic_permittivity": 3.75, "refractive_index_at_589_nm": 0.59, "refractive_index_at_589_nm_by_polarisation": {"along b": 0.38, "nearly perpendicular to the ab plane": 0.44, "at 10° from a": 0.96}, "birefringence_at_long_wavelengths": 0.412, "birefringence_at_589_nm": 0.582, "abbe_number": null, "onset_of_direct_absorption_at_1_per_μm_eV": 1.72, "onset_above_band_gap_eV": 0.01, "onset_of_direct_absorption_at_10_per_μm_eV": 1.73, "direct_absorption_at_589_nm_per_μm": 22, "efficiency_of_an_ideal_solar_cell_0.5_μm_thick_by_direct_absorption_percent": 24.3}, "ground_state": {"method": "r²SCAN", "program": "dft", "energy_above_hull_meV_per_atom": 26, "magnetic_order": "antiferromagnetic", "kind_of_order_is_decided_in_this_method": false}, "notes_on_the_results": {"notes": ["Every transition is moved up by 1.23 eV, which makes the least direct gap 1.72 eV, as in HSE06. That is also its band gap, to within 0.02 eV.", "The transition across r²SCAN's least direct gap is weak: its Kane energy 2|p|²/m is 0.02 eV, as a mean over polarisations. No transition at that point up to 3.0 eV higher has a mean Kane energy of 1 eV. But absorption is strong just above that gap, so the transition across the least direct gap doesn't describe the edge.", "Up to 9 eV, the mean ε₂, smoothed by 0.1 eV, has 7 peaks, of which the lowest in energy and the most prominent are 7.3 at 1.9 eV, 2.1 at 5.1 eV, 2.1 at 5.8 eV and 1.8 at 7.7 eV.", "Light of 589 nm lies above the direct gap, so the index there is the real part of a complex one, which we haven't tested and which can change fast with the wavelength. The mean index doesn't rise from 656 nm to 486, where it is 2.17 and 1.35, so it has no Abbe number.", "The mean indices, the absorption, its onsets and the efficiency are from n and k averaged over the three principal polarisations, whose permittivities are the eigenvalues of the complex tensor. The electronic permittivity is the mean of those eigenvalues in the static limit, and so needn't be the mean index squared. At 589 nm the three polarisations have indices of 0.38, 0.45 and 0.96, and coefficients 4πk/λ of 50, 15 and 1.2 per μm. Where the polarisations differ much, a real film or powder can be far from their mean, depending on its grains' size and orientation. For the first polarisation, ε₁ is negative, and a flat face would reflect 80% of the light, so the coefficient says how fast light dies away inside the crystal, and not how much of a beam is absorbed. Strong transitions at lower photon energies push at least one polarisation's ε₁ near or below zero there. Local fields and those transitions' lifetimes would move and weaken that resonance, so the values at this wavelength are only rough.", "Sunlight (AM1.5G) offers 22.3 mA/cm² above the band gap of 1.71 eV, of which a film 500 nm thick on a mirror, with no reflection at its front, absorbs 18.8. With only the radiative loss of a perfect absorber with that gap, a film's efficiency would be 24.3%. That is as uncertain as the absorption near the edge.", "At photon energies where a polarisation has a negative ε₁ and an ε₂ under 0.05, it reflects light and hardly absorbs it, so its k counts as zero in the absorption, the onsets and the efficiency. That holds for a uniform film, and for these smeared lines, which have no far tails. Lines with tails could absorb much of that light, and so could a film of very fine grains, unless all three ε₁ are negative. Counting that k would raise the efficiency from 24.3 to 26.2%.", "The shift exceeds the gap that it corrects, so the strength of the absorption near the edge is uncertain. Where that absorption is strong, the index is uncertain too, even at long wavelengths. In a magnet one shift for all transitions is crude, and those within an ion's own shell, which colour many such crystals, are missing.", "The remaining notes are on the crystal's structure and ground state.", "The crystal's relaxation began in space group I4_1/a with 14 atoms in the primitive cell, and didn't keep that symmetry.", "Another structure of this formula, one built by analogy in space group P2_1/m, lies 10 meV per atom below the crystal.", "Against the structure on which the magnetic orders were first compared, the lowest one's relaxation strains the crystal by up to 4.1% and shifts atoms by up to 0.09 Å.", "Without a U, the gap in r²SCAN of a compound with moments on an open d shell can be several times too narrow."]}, "run_times": {"this_property": ["HSE06 single point with band energies (28 atoms, 18 k-points, bands at 6 k-points, spin-polarised): 73 s on 16 vCPUs (AMD EPYC).", "r²SCAN single point with independent-particle optics (28 atoms, 216 k-points, 243 bands, k·p interpolation between the k-points, spin-polarised): 8.2 min on 16 vCPUs (Intel Xeon).", "r²SCAN single point with independent-particle optics (28 atoms, 216 k-points, 1 k-point for the optics, 33 empty bands, spin-polarised): 2.4 min on 16 vCPUs (AMD EPYC).", "Together these used 3.1 vCPU-hours."]}}